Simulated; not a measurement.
{"formula": "C16H13AuCl4N2", "space_group": "Pc", "property": "Bader charges", "method": {"name": "r²SCAN+rVV10, with Bader's analysis of the density", "program": "our DFT code", "known_error": "In our tests on over 100 crystals, our DFT code's and VASP's mean charges of an element differed by 0.01 e in the median, and by about 0.3 e at most, in perchlorates, where our DFT code's match a calculation with all the electrons."}, "notes": ["Sites are numbered by element in the order of the structure's list, and are given only where an element's atoms differ by 0.05 e or more.", "A Bader charge is not an oxidation state: in a salt it's usually smaller, and in an alloy it also counts how the atoms share the space.", "Our own script averages the atoms' charges, and gives any maximum of the density on a bond between two like atoms of a non-metal or metalloid to those atoms.", "The values leave out spin–orbit coupling."], "caution": "The crystal's structure or ground state is in some doubt; see the notes after the results.", "values": {"mean_charges_e": {"N": -1.36, "H": 0.13, "Au": 0.85, "C": 0.12, "Cl": -0.43}, "charges_of_unlike_sites_e": {"H1": 0.09, "H2": 0.55, "H3": 0.14, "H4": 0.07, "H5": 0.11, "H6": 0.09, "H7": 0.12, "H8": 0.13, "H9": 0.06, "H10": 0.08, "H11": 0.07, "H12": 0.1, "H13": 0.08, "C1": 0.54, "C2": 0.0, "C3": -0.03, "C4": 0.49, "C5": -0.03, "C6": 0.0, "C7": 0.5, "C8": 0.03, "C9": -0.03, "C10": -0.04, "C11": 0.0, "C12": -0.01, "C13": -0.03, "C14": -0.03, "C15": 0.55, "C16": 0.0}, "mean_basin_volumes_Å3": {"N": 13.6, "H": 6.0, "Au": 19.3, "C": 10.7, "Cl": 31.8}}, "structure": {"cell": {"a": 9.286, "b": 12.338, "c": 7.509, "beta": 96.61}, "sites": [["N", "2a", 0.0004, 0.1859, 0.0053], ["N", "2a", 0.2094, 0.2812, 0.8432], ["H", "2a", 0.066, 0.1154, 0.6465], ["H", "2a", 0.1298, 0.2362, 0.9093], ["H", "2a", 0.1237, 0.4237, 0.93], ["H", "2a", 0.2515, 0.2026, 0.2156], ["H", "2a", 0.3124, 0.4621, 0.3065], ["H", "2a", 0.4904, 0.1217, 0.3156], ["H", "2a", 0.4949, 0.2447, 0.6175], ["H", "2a", 0.5034, 0.4449, 0.6526], ["H", "2a", 0.5185, 0.0782, 0.8261], ["H", "2a", 0.6428, 0.2307, 0.9312], ["H", "2a", 0.6419, 0.0616, 0.118], ["H", "2a", 0.8786, 0.3039, 0.8634], ["H", "2a", 0.8772, 0.02, 0.7381], ["Au", "2a", 0.7971, 0.3411, 0.3422], ["C", "2a", 0.0018, 0.0964, 0.1081], ["C", "2a", 0.1436, 0.0491, 0.1726], ["C", "2a", 0.1581, 0.0633, 0.6872], ["C", "2a", 0.209, 0.3893, 0.8603], ["C", "2a", 0.2642, 0.1152, 0.2198], ["C", "2a", 0.293, 0.1092, 0.743], ["C", "2a", 0.3078, 0.2275, 0.7579], ["C", "2a", 0.3135, 0.4508, 0.7918], ["C", "2a", 0.3982, 0.0695, 0.2764], ["C", "2a", 0.4136, 0.0424, 0.7843], ["C", "2a", 0.4158, 0.2863, 0.6881], ["C", "2a", 0.4191, 0.3983, 0.7061], ["C", "2a", 0.7421, 0.1894, 0.9811], ["C", "2a", 0.7425, 0.0966, 0.0852], ["C", "2a", 0.8741, 0.2315, 0.9448], ["C", "2a", 0.8736, 0.0501, 0.1513], ["Cl", "2a", 0.0445, 0.331, 0.4176], ["Cl", "2a", 0.5501, 0.3436, 0.2569], ["Cl", "2a", 0.7646, 0.1922, 0.5188], ["Cl", "2a", 0.8284, 0.4894, 0.1653]], "relaxed_in": "r²SCAN+rVV10", "starting_structure": "a measured one from the Crystallography Open Database"}, "ground_state": {"method": "r²SCAN+rVV10", "program": "our DFT code", "energy_above_hull_meV_per_atom": 220, "magnetic_order": "none"}, "notes_on_the_results": {"notes": ["The remaining notes are on the crystal's structure and ground state.", "In our tests on crystals of molecules, so narrow a gap in r²SCAN+rVV10 was typically 25 to 40% narrower than HSE06's."]}, "run_times": {"this_property": ["Our DFT code, r²SCAN+rVV10 single point with Bader charges (72 atoms, 48 k-points): 39 s on 16 vCPUs (AMD EPYC)."]}}